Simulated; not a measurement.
{"formula": "C14H12MnN2O6", "space_group": "P2_1/c", "property": "refractive index and optical absorption", "method": {"name": "r²SCAN+rVV10 by independent particles, moved to HSE06's gap, without excitons, local fields, phonons or spin–orbit coupling", "program": "dft", "known_error": "We have no test on magnets, and in our tests on 54 other crystals with direct gaps over 1.2 eV, it missed the refractive index measured below the gap by 3% on average."}, "notes": ["The onsets share the error of HSE06's gap. In our tests on eight chalcogenides of divalent manganese, HSE06 missed the measured gap by 0.3 eV on average, and was about 1 eV too narrow in the one oxide.", "The remaining notes are on the crystal's structure and ground state.", "Without a U, the gap in r²SCAN+rVV10 of a compound with moments on an open d shell can be several times too narrow.", "r²SCAN+rVV10 can choose the wrong magnetic order, or give one to a crystal that really has none."], "caution": "Some of these results are doubtful; see the notes after them.", "structure": {"cell": {"a": 14.626, "b": 6.685, "c": 7.102, "beta": 89.34}, "sites": [["N", "4e", 0.491, 0.0857, 0.9685], ["H", "4e", 0.0322, 0.639, 0.89], ["H", "4e", 0.0779, 0.623, 0.0866], ["H", "4e", 0.2034, 0.6329, 0.3066], ["H", "4e", 0.2608, 0.0048, 0.2912], ["H", "4e", 0.3634, 0.7018, 0.4037], ["H", "4e", 0.4214, 0.0744, 0.3957], ["Mn", "2a", 0, 0, 0], ["C", "4e", 0.1282, 0.2268, 0.7322], ["C", "4e", 0.2232, 0.1857, 0.7919], ["C", "4e", 0.2517, 0.5116, 0.3237], ["C", "4e", 0.2841, 0.1561, 0.317], ["C", "4e", 0.34, 0.5506, 0.3791], ["C", "4e", 0.3727, 0.1943, 0.3738], ["C", "4e", 0.4006, 0.109, 0.9068], ["O", "4e", 0.0688, 0.714, 0.9806], ["O", "4e", 0.0698, 0.083, 0.743], ["O", "4e", 0.1077, 0.1019, 0.1748]], "relaxed_in": "r²SCAN+rVV10", "starting_structure": "a measured one from the Crystallography Open Database"}, "values": {"refractive_index_at_long_wavelengths": 1.84, "electronic_permittivity": 3.4, "refractive_index_at_589_nm": 1.96, "refractive_index_at_589_nm_by_polarisation": {"at 17° from c": 1.55, "along b": 1.9, "at 17° from a": 2.36}, "birefringence_at_long_wavelengths": 0.618, "birefringence_at_589_nm": 0.808, "abbe_number": null, "onset_of_direct_absorption_at_1_per_μm_eV": 2.58, "onset_above_band_gap_eV": 0.06, "onset_of_direct_absorption_at_10_per_μm_eV": 2.88, "direct_absorption_at_589_nm_per_μm": 0, "efficiency_of_an_ideal_solar_cell_0.5_μm_thick_by_direct_absorption_percent": 8.1}, "ground_state": {"method": "r²SCAN+rVV10", "program": "dft", "energy_above_hull_meV_per_atom": 212, "magnetic_order": "antiferromagnetic"}, "notes_on_the_results": {"notes": ["Every transition is moved up by 1.57 eV, which makes the least direct gap 2.58 eV, as in HSE06. The band gap in HSE06 is 2.52 eV, and without phonons nothing is absorbed between the two.", "The transition across r²SCAN+rVV10's least direct gap, at Γ, is forbidden or nearly so: its Kane energy 2|p|²/m is under 0.01 eV. The first transition at that point whose mean Kane energy is 1 eV or more lies 1.52 eV higher.", "Some polarisation reaches 1 per μm at 2.58 eV, and at 2.75 eV all of them do, a spread of 0.17 eV. The first polarisation lies along b and the last at 16° from c, 90° apart.", "Up to 10 eV, the mean ε₂, smoothed, has 7 peaks, of which the lowest in energy and the most prominent are 1.6 at 2.9 eV, 9.9 at 4.1 eV, 3.8 at 7.1 eV and 1.8 at 7.7 eV.", "The mean index rises by 0.2143 from 656 to 486 nm, for an Abbe number of 4.5, which doesn't count, since the crystal absorbs at or near those wavelengths.", "Sunlight (AM1.5G) offers 5.9 mA/cm² above the band gap of 2.52 eV, of which a film 500 nm thick on a mirror, with no reflection at its front, absorbs 4.0 by direct transitions. With only the radiative loss of a perfect absorber with that gap, a film's efficiency would be 8.1%. That is as uncertain as the absorption near the edge.", "The shift exceeds the gap that it corrects, so the strength of the absorption near the edge is uncertain. Where that absorption is strong, the index is uncertain too, even at long wavelengths. In a magnet one shift for all transitions is crude, and those within an ion's own shell, which colour many such crystals, are missing."]}, "run_times": {"this_property": ["HSE06 single point with band energies (70 atoms, 12 k-points, bands at 6 k-points, spin-polarised): 1.9 min on 32 vCPUs (AMD EPYC).", "r²SCAN+rVV10 single point with independent-particle optics, 2 runs (70 atoms, 60 k-points, spin-polarised): 2.7 min (1 k-point for the optics, 94 empty bands) and 62 min (178 empty bands) on 16 vCPUs (AMD EPYC).", "Together these used 18 vCPU-hours."]}}